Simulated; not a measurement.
{"formula": "MgNb2O6", "space_group": "Pbcn", "property": "point defect", "of": {"defect": "Pm on Mg's site"}, "method": {"name": "r²SCAN supercell at one k-point, searched from several starting structures in PBEsol, corrected for its size, and set against HSE06's band edges, with the energies of the states that are stable or nearly so from a larger supercell of 288 atoms, with the 4f electrons of Pm held in the core, as many as Pm³⁺ has", "program": "VASP 6.6.1, with our DFT code for the band edges and the permittivity, and pydefect 0.10.1 for the correction", "known_error": "This sort of defect wasn't checked systematically, but donors' levels deeper than 0.1 eV were 0.4 eV from measured ones on average, and anion vacancies' 0.6 eV; any level at which the 4f shell of Pm gains or loses an electron is missing, and so is any charge that needs one; formation energies were 0.5 eV off for Schottky and Frenkel pairs, nearly all in halides, and a like calculation of neutral oxygen vacancies was 0.8 eV off; those tests had no larger supercell."}, "notes": ["Charges from +1 to −1 were calculated, in a supercell of 144 atoms whose images lie 11.4 Å apart. There, at one mean-value k-point, away from Γ, VASP relaxed 14 defect structures with PBEsol, and then, with r²SCAN, the best at each charge that the defect held. A relaxation stops, often at its first step in the second functional, once it is predicted to gain under 4 meV more in the first or 8 meV in the second, and that gain is counted. One that runs out of steps may have up to 50 meV left. The size correction (after Kumagai and Oba) uses a static permittivity of 14 to 32 by axis.", "Only the nearest neighbours are listed, so longer bonds may be left out. In such a compound of Nb, HSE06's gap may be too wide as well as too narrow, and the levels' depths err with it. The edges' error also passes into the formation energies of charged states, and of those with a shallow or localised carrier.", "The remaining notes are on the crystal's structure and ground state.", "In a wide-gap oxide of Ti, V, Nb, Ta, Mo or W, the gap in r²SCAN is typically 0 to 15% below the measured edge of absorption, by our tests."], "caution": "Some of these results are doubtful; see the notes after them.", "values": {"host_band_gap_eV": 5.2, "stable_charges": [1, 0], "further_charges_may_be_stable": true, "transition_levels": [{"charges": "+1/0", "above_valence_band_eV": 4.36, "below_conduction_band_eV": 0.84, "kind": "electron localised at the defect"}], "formation_energy_with_fermi_level_at_valence_band_top_eV": {"+1": -2.71, "0": 1.64}, "formation_energy_with_fermi_level_in_mid_gap_eV": -0.11, "growth_for_these_energies": {"favours_the_defect": "most", "chemical_potentials_from_elements_at_0_K_eV": {"Pm": -4.5, "Mg": -2.53}, "in_equilibrium_with": ["solid NbO₂ from the Materials Project", "solid PmNbO₄ (structure by analogy)"]}, "unpaired_electrons_outside_4f_shells": {"+1": 0, "0": 1}, "capture_of_a_carrier": {"charge_before": 0, "captures": "hole", "zero_phonon_line_eV": 4.36, "relaxation_energy_eV": 0.85, "mean_phonon_energy_meV": 80, "huang_rhys_factor": 10.6, "classical_barrier_to_nonradiative_capture_eV": 3.63, "emission_peak_if_radiative_eV": 3.51, "emission_width_at_300_K_eV": 0.64}}, "structure": {"cell": {"a": 14.218, "b": 5.716, "c": 5.028}, "sites": [["Mg", "4c", 0, 0.1655, 0.25], ["Nb", "8d", 0.1597, 0.3161, 0.748], ["O", "8d", 0.0793, 0.1154, 0.5904], ["O", "8d", 0.0958, 0.3948, 0.0714], ["O", "8d", 0.2444, 0.375, 0.4202]], "relaxed_in": "r²SCAN", "starting_structure": "a measured one from the Crystallography Open Database"}, "ground_state": {"method": "r²SCAN", "program": "our DFT code", "energy_above_hull_meV_per_atom": 0, "magnetic_order": "none"}, "notes_on_the_results": {"notes": ["Aligned by the mean electrostatic potential, HSE06's valence-band top lies 0.74 eV below r²SCAN's, and its conduction-band bottom 0.42 eV above r²SCAN's, whose gap is 4.05 eV with the supercell's settings. Unless it is said below, a deep level stays put while those edges move, so its depth changes by that edge's shift.", "With r²SCAN, VASP also relaxed the states that are stable or nearly so in a larger supercell, of 288 atoms whose images lie 15.2 Å apart, and corrected them likewise. That changed their energies by −0.05 eV at +1 and −0.08 eV at 0 with the electron trapped. The results include those changes, while the structures, the relaxation that follows a capture and any other state's energy are the first cell's. Counting from the valence-band top, the first cell alone gave (+1/0) at 4.39 eV.", "At the level (+1/0) the electron is localised on a single Nb (one with 6 O neighbours). Its energy is taken from the orbital that it fills, in the distorted cell with that orbital empty, since r²SCAN would spread it out, and moves with the conduction-band bottom from r²SCAN to HSE06. It isn't known whether the defect can turn negative, since no starting structure put a second electron into the first one's distortion.", "At a charge of +1, it has 6 O at 2.20 to 2.38 Å, where Mg had 6 O at 2.07 to 2.12 Å. At a charge of 0 the defect has the localised electron. 73% of its orbital is on one Nb. The Nb's 6 bonds to O, of 1.82 to 2.32 Å, lengthen by between 0.00 and 0.13 Å.", "At a charge of 0 the defect can capture a hole from the valence-band top, which frees 4.36 eV. The atoms then move, by 2.0 amu^½ Å in mass-weighted distance, and give 0.85 eV to phonons, so the emission peaks at 3.51 eV. Of that relaxation, 0.25 eV is the correction for the cell's size, mostly for the ions' polarisation beyond it. The motion and its forces are only those within the cell. By the forces that set off that motion, the phonons' mean energy is 80 meV, and so the Huang–Rhys factor is 11. That makes the band 0.61 eV wide at half its height in the cold, and 0.64 eV at 300 K. The two states' parabolas cross 3.6 eV up, which is the classical barrier to capture without light. Any error in HSE06's gap passes into these energies. Stiff modes rule the phonons' mean energy, so the Huang–Rhys factor is a lower bound. This isn't the light of a transition within Pm's own d or f shells, which wasn't calculated. The hole is taken from its band's edge, though by this method it first traps itself in this crystal, by 0.61 eV, which would lower the zero-phonon line by as much. In our tests in GaN, this method's emission peaks were 0.15 to 0.9 eV too low.", "The 4f electrons of Pm are held in the core, so any band edge, level or trapping that they would bring is left out. At a charge of −1 the extra electrons spread widely from each of the search's usual starting structures that settled in PBEsol, whose conduction band lies too low. So four distorted starting structures were relaxed again at a k-point where that band lies 0.07 eV higher. None gave a settled structure with those electrons localised in the gap. A DX centre isn't ruled out.", "By this method an electron also traps itself in the perfect crystal, by 0.65 eV, so no more than the rest of its depth binds it to the defect.", "O₂ is taken as no richer than at 1000 K and 1 bar, and all else is at 0 K. With the Fermi level less than 2.71 eV above the valence-band top its energy is below zero, so it would form until it had pushed the Fermi level back."]}, "run_times": {"this_property": ["Our DFT code, r²SCAN single point (36 atoms, 24 k-points): 10 s on 4 vCPUs (AMD EPYC 9R45).", "Our DFT code, HSE06 single point with band energies (36 atoms, 18 k-points, bands at 6 k-points): 3.7 min on 16 vCPUs (AMD EPYC).", "Our DFT code, r²SCAN single point with band energies (36 atoms, 50 k-points, bands at 4 k-points): 7 s on 16 vCPUs (AMD EPYC).", "Our DFT code, r²SCAN DFPT Γ-point phonons, permittivity and Born charges with their ground state (36 atoms, 24 k-points, further k-points of its own for the field's response): 1.8 min on 16 vCPUs (Intel Xeon).", "pydefect, finite-size charge corrections, 23 runs: 2 to 8 s each on 4 vCPUs, summing to 79 s.", "Its runs, timed or not, include those on the perfect crystal, and any on an element, but not those behind its hull of competing phases."]}}